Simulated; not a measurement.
{"formula": "YBi2WO8", "space_group": "Cmmm", "property": "relaxed structure and formation energy", "method": {"name": "r²SCAN", "program": "dft", "known_error": "On oxides and halides in our tests, it missed measured formation enthalpies by 0.07 eV per atom and volumes by 1% on average. Its competing phases and elements may have used any of our builds. Put on one zero, their energies agreed within 0.13 meV per atom in nine of ten, but about one magnetic run in fifty ended in another state."}, "notes": ["A learned potential took the relaxation's first steps, and DFT finished it. No distortion of lower symmetry was looked for, except any that an order of spins or orbitals brings, so the crystal may be unstable against one.", "The values with spin–orbit coupling rest on a further run, with no atom moved. All the others leave it out. In our tests on four compounds of Pb, formation energies lay 0.12 eV per atom below measured enthalpies on average without the coupling, and 0.03 below with it.", "The hull is built from a list of measured and predicted phases of these elements, in the same method. Most of those were relaxed by a learned potential and then loosely by DFT, which in a few left the potential's cell as it was.", "In our tests the cohesive energies of 22 transition metals missed by 0.4 eV per atom on average, and a compound carries its elements' errors in proportion.", "Without spin–orbit coupling, which lowers free atoms of Tl, Pb, Bi and Po, the cohesive energy is too high.", "The states at the Fermi level are averaged over about 0.1 eV.", "A label such as O1 counts that element's sites, in the structure's order.", "Our list of phases has no other structure of this formula, so none was compared."], "values": {"formation_energy_eV_per_atom": -2.068, "energy_above_hull_meV_per_atom": 144, "cohesive_energy_eV_per_atom": 5.35, "band_gap_eV": 0.0, "states_at_fermi_level_per_eV_per_atom": 0.29, "unenhanced_sommerfeld_coefficient_mJ_per_K2_per_mol_of_atoms": 0.68, "density_g_per_cm3": 7.79, "volume_Å3_per_atom": 14.54, "magnetic_order": "none", "formation_energy_with_spin_orbit_eV_per_atom": -1.978, "band_gap_with_spin_orbit_eV": 0.0, "states_at_fermi_level_with_spin_orbit_per_eV_per_atom": 0.29, "dimensions_of_bonding": 3, "is_polar": false, "nearest_neighbours_Å": {"W–O": 1.9, "Bi–O": 2.19, "Y–O": 2.24}, "neighbours": {"Y": "6 O (2 at 2.24 and 4 at 2.31 Å) [YO₆ octahedron, angles 68 to 112°]", "Bi": "6 O (2 at 2.19, 2 at 2.31 and 2 at 2.37 Å) [BiO₆ octahedron, angles 77 to 96°]", "W": "6 O (2 at 1.90 and 4 at 1.94 Å) [WO₆ octahedron, angles 83 to 97°]", "O1": "2 Bi at 2.19 Å and 1 Y at 2.24 Å", "O2": "1 W at 1.90 Å and 2 Bi at 2.37 Å", "O3": "1 W at 1.94 Å, 1 Bi at 2.31 Å and 1 Y at 2.31 Å"}, "shortest_distances_of_other_pairs_Å": {"Bi–Bi": 3.31, "Y–W": 3.37, "Bi–W": 3.95, "Y–Bi": 3.98}, "lowest_mixture_of_other_formulas": [{"formula": "Y2WO6", "space_group": "P2/c", "share_of_atoms": 0.375, "formation_energy_eV_per_atom": -3.321, "structure_is_from": "the Materials Project"}, {"formula": "Bi2WO6", "space_group": "Pca2_1", "share_of_atoms": 0.375, "formation_energy_eV_per_atom": -1.844, "structure_is_from": "the Materials Project"}, {"formula": "BiO2", "space_group": "C2/c", "share_of_atoms": 0.25, "formation_energy_eV_per_atom": -1.1, "structure_is_from": "the Materials Project"}], "energy_above_that_mixture_meV_per_atom": 144}, "structure": {"cell": {"a": 7.175, "b": 7.209, "c": 6.746}, "sites": [["Y", "2a", 0, 0, 0], ["Bi", "4l", 0, 0.5, 0.2543], ["W", "2d", 0, 0, 0.5], ["O", "4i", 0, 0.3106, 0], ["O", "4j", 0, 0.2642, 0.5], ["O", "8o", 0.1793, 0, 0.2845]], "relaxed_in": "r²SCAN", "before_relaxation": {"source": "a calculated one from the Alexandria database", "space_group": "Cmmm", "cell": {"a": 7.287, "b": 7.292, "c": 6.829}, "sites": [["Y", "2a", 0, 0, 0], ["Bi", "4l", 0, 0.5, 0.2538], ["W", "2d", 0, 0, 0.5], ["O", "4i", 0, 0.3091, 0], ["O", "4j", 0, 0.2675, 0.5], ["O", "8o", 0.1789, 0, 0.2836]]}}, "notes_on_the_results": {"notes": ["Through its 6 O, Y shares edges with 2 W, and corners with 8 Bi. Through its 6 O, Bi shares edges with 2 Bi, and corners with 4 Y and 4 W. Through its 6 O, W shares edges with 2 Y, and corners with 8 Bi.", "The formation energy is relative to hcp Y (ferromagnetic in r²SCAN, unlike the real metal; the moments lower that metal by about 40 meV per Y atom), rhombohedral Bi, bcc W and O₂ molecules.", "No lower state came from starting with parallel spins.", "Its Fermi level lies about 0.4 eV below a gap of about 1.5 eV, with 1 hole between them for every 12 atoms."]}, "run_times": {"relaxation_and_ground_state": ["The learned potential PET-MAD, first guess at the structure, which DFT may not use (12 atoms): 16 s on 4 vCPUs (Intel Xeon).", "r²SCAN single point, 5 runs (12 atoms): from 9 s (150 k-points, light settings) to 20 s (500 k-points) on 4 vCPUs (AMD EPYC), summing to 73 s.", "r²SCAN relaxation (12 atoms, 216 k-points, 6 steps): 9 s on 16 vCPUs (AMD EPYC).", "r²SCAN single point with band energies (12 atoms, 256 k-points, bands at 222 k-points): 9 s on 16 vCPUs (AMD EPYC).", "r²SCAN single point with density of states (12 atoms, 108 k-points, 864-point k-mesh for the density of states): 10 s on 16 vCPUs (AMD EPYC).", "r²SCAN+SOC single point with density of states (12 atoms, 108 k-points, 864-point k-mesh for the density of states): 21 s on 16 vCPUs (AMD EPYC).", "Together these used 19 vCPU-minutes."]}}